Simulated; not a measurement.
{"formula": "FeIn2AlO6", "space_group": "R3", "property": "band gap and magnetic moments under pressure", "method": {"name": "r²SCAN+U (U = 2.5 eV on Fe), from cells of slightly less and more volume with the shape and atoms relaxed, at 0 K", "program": "dft", "known_error": "In our tests of r²SCAN on nine mostly stiff crystals without moments, the gap's dE/d ln V was on average 1.0 eV from the measured one and its dE/dP 7 meV per GPa, though a soft crystal's error per GPa can be many times that, and those tests say nothing of a magnet's slopes."}, "notes": ["The remaining notes are on the crystal's structure and ground state.", "In our tests on oxides, the gap in r²SCAN with a U missed measured ones by 0.5 eV on average, and was about as often too wide as too narrow.", "r²SCAN+U can choose the wrong magnetic order, or give one to a crystal that really has none."], "caution": "Some of these results are doubtful; see the notes after them.", "values": {"gap_slope_with_pressure_meV_per_GPa": null, "gap_slope_with_log_volume_eV": null, "least_direct_gap_slope_with_log_volume_eV": null, "log_moment_slope_with_log_volume": 0.02, "hydrostatic_bulk_modulus_GPa": 183}, "structure": {"cell": {"a": 5.222, "c": 13.735}, "sites": [["Fe", "3a", 0, 0, 0], ["In", "3a", 0, 0, 0.2173], ["In", "3a", 0, 0, 0.7218], ["Al", "3a", 0, 0, 0.5046], ["O", "9b", 0.0031, 0.3854, 0.77], ["O", "9b", 0.0255, 0.6292, 0.2655]], "relaxed_in": "r²SCAN+U (U = 2.5 eV on Fe)", "starting_structure": "a calculated one from the Alexandria database"}, "ground_state": {"method": "r²SCAN+U", "program": "dft", "energy_above_hull_meV_per_atom": 60, "band_gap_eV": 2.8, "magnetic_order": "antiferromagnetic"}, "notes_on_the_results": {"notes": ["With 2% less and more volume (steps of 0.02 in ln V), and the shape and atoms relaxed, in the same magnetic order, the pressure changes by +3.81 and −3.52 GPa, which is a bulk modulus of 183 GPa. Each 1% of volume changes a by 0.25% and c by 0.51%.", "The r²SCAN+U gap changes by +25 meV when squeezed and by −35 meV when stretched. Those make no single slope. The squeezed side alone gives a dE/d ln V of −1.25 eV and the stretched side −1.75, and neither counts as a result.", "The least direct gap changes by +21 meV when squeezed and by −32 meV when stretched. Those make no single slope. The squeezed side alone gives a dE/d ln V of −1.06 eV and the stretched side −1.62, and neither counts as a result.", "The integral of the spin density's size, which is 0.50 μB per atom, changes by −0.04% when squeezed and by +0.04% when stretched, so d ln m/d ln V is 0.02."]}, "run_times": {"this_property": ["r²SCAN+U relaxation in a fixed cell, 9 runs (20 atoms, 192 k-points, spin-polarised): from 49 s (3 steps) to 77 s (5 steps) on 16 vCPUs, summing to 9.8 min.", "r²SCAN+U single point with band energies, 3 runs (20 atoms, 192 k-points, bands at 96 k-points, spin-polarised): 44 to 53 s each on 16 vCPUs (AMD EPYC), summing to 2.4 min.", "Together these used 3.2 vCPU-hours."]}}